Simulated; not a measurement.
{"formula": "TiV5Au2", "space_group": "P-4m2", "property": "altermagnetism and spin splitting", "method": {"name": "r²SCAN", "program": "The DFT code and BoltzTraP2 26.3.1", "known_error": "Its classing of a given order agreed with a second analysis for all 137 antiferromagnets in our tests, and r²SCAN overstated the largest splitting by 40% in the one metal that we set against photoemission (Yang et al., arXiv:2405.12575)."}, "notes": ["The remaining notes are on the crystal's structure and ground state.", "r²SCAN can give a metal moments that are too large, or that the real one lacks, and can choose the wrong order."], "caution": "The crystal's structure or ground state is in some doubt; see the notes after the results.", "values": {"is_altermagnet": true, "largest_spin_moment_within_a_sphere_μB": 1.33, "wave_type": "d", "mean_splitting_in_the_top_1_eV_of_filled_states_eV": 0.023, "mean_splitting_in_the_bottom_1_eV_of_empty_states_eV": 0.054, "largest_splitting_in_those_filled_states_eV": 0.176, "largest_spin_polarisation_of_a_current_percent": 12, "is_clearly_below_other_sorts_of_order": null, "best_other_order_less_best_altermagnet_meV_per_magnetic_atom": 13}, "structure": {"cell": {"a": 4.909, "c": 4.938}, "sites": [["Ti", "1a", 0, 0, 0], ["V", "1d", 0, 0, 0.5], ["V", "4k", 0.2478, 0.5, 0.2573], ["Au", "2g", 0, 0.5, 0.7529]], "relaxed_in": "r²SCAN", "starting_structure": "a calculated one from the Open Quantum Materials Database"}, "ground_state": {"method": "r²SCAN", "program": "dft", "energy_above_hull_meV_per_atom": 15, "magnetic_order": "antiferromagnetic"}, "notes_on_the_results": {"notes": ["In the calculated order, spins are opposed in all of the V2–V2 pairs at 2.43 Å and in all at 2.48 Å. An element's sites are numbered as they come in the structure. The real crystal's pattern can be another.", "It is an altermagnet, of d-wave type. No translation or inversion takes one spin's atoms to the other's, but a twofold rotation does. So the two spins' bands are split, with a sign that changes across two surfaces through Γ. Of the orders that were searched, the best that isn't an altermagnet lies 30 meV per magnetic atom higher. That compares the best order of each sort on the structure and k-points of the search's rougher runs, and so leaves out what each gains by relaxing. An order that alternates from cell to cell is no altermagnet. For each of the 5 distinct ways to double the cell, the one that is most like this order was also run, with no atom moved from this order's own relaxed structure. The lowest of those, which alternates across the (001) planes, lies 13 meV per magnetic atom higher. The energy that is given for the best other order counts the lowest of the doubled cells too.", "The splittings leave out spin–orbit coupling, and are between each band and the same band of the other spin at its k-point. A mean splitting is over a mesh of 1,009 k-points that is skewed to keep off the planes where symmetry allows no splitting. The largest splitting found in the top 1 eV of the filled states is 0.18 eV, between −0.18 and −0.01 eV from the Fermi level, at a point near k = (0.29, 0.29, 0.44). Bands are paired in order of energy, which understates a splitting where they cross. By BoltzTraP2, at 300 K and with one relaxation time for both spins, a current is polarised by up to 12%, one way along [2 2 3] and the other way along [2 2 −3]. Here k is in the reciprocal axes of the conventional cell.", "The remaining notes are on the crystal's structure and ground state.", "In its magnetic order, a distortion strains the crystal by up to 0.3%, which is averaged out in the structure that is given."]}, "run_times": {"this_property": ["r²SCAN single point with band energies (8 atoms, 700 k-points, bands at 504 k-points, spin-polarised): 51 s on 16 vCPUs (AMD EPYC).", "BoltzTraP2, band interpolation and Boltzmann transport for one spin (8 atoms, 7 bands, 477 irreducible k-points): 4 s on 16 vCPUs (AMD EPYC).", "r²SCAN single point, 6 runs (spin-polarised): from 17 s (8 atoms, 432 k-points) to 2.5 min (16 atoms, 216 k-points) on 16 vCPUs (AMD EPYC), summing to 6.8 min.", "Together these used 2.1 vCPU-hours."]}}